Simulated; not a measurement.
{"formula": "AgInTe2", "space_group": "I-42d", "property": "surface energy and band edges", "of": {"face": "(1 1 0)", "termination": "AgInTe2, with AgInTe2 at 2.29 Å beneath it as cut"}, "method": {"name": "r²SCAN+rVV10 on a slab, with HSE06 for the band edges that are marked so", "program": "dft", "known_error": "In our tests on ten faces, ionisation energies were on average 0.4 eV off in HSE06 and 0.8 in r²SCAN, and up to 1.1 and 1.7 too low (MgO), and seven faces' affinities 0.3 and 0.4 eV off on average, and up to 0.9 and 1.2; the surface energy is untested."}, "notes": ["The cut breaks 3.4 Ag–Te (2.78 Å) and 3.4 In–Te (2.81 Å) bonds per nm², for the two new faces together.", "The slab is bare and stoichiometric. A learned potential (PET-OMat) chose its cut and starting positions, from which r²SCAN+rVV10 relaxed it, with its middle held. A reconstruction may have been missed.", "The remaining notes are on the crystal's structure and ground state.", "r²SCAN+rVV10 puts Cu's and Ag's filled d levels too high, so such a compound's gap is typically 0.6 to 1.1 eV too narrow, and can close.", "With spin–orbit coupling a gap in r²SCAN+rVV10 is usually too narrow, so it needn't be nearer the real one than the gap without."], "structure": {"cell": {"a": 6.481, "c": 12.74}, "sites": [["Ag", "4a", 0, 0, 0], ["In", "4b", 0, 0, 0.5], ["Te", "8d", 0.2459, 0.25, 0.125]], "relaxed_in": "r²SCAN+rVV10", "starting_structure": "a measured one from the Crystallography Open Database", "slab": {"atoms": 40, "thickness_A": 22.9, "surface_cell": {"a": 7.85, "b": 7.85, "gamma": 108.5}}}, "values": {"surface_energy_J_per_m2": 0.39, "ionisation_energy_eV": 5.17, "electron_affinity_eV": 4.61, "ionisation_energy_hse06_eV": 5.44, "electron_affinity_hse06_eV": 4.45, "gap_at_face_eV": 0.56, "tensile_surface_stress_averaged_over_directions_N_per_m": 0.5, "outer_atoms_move_out_from_slab_middle_A": {"Te": {"least": -0.01, "greatest": 0.5}, "Ag": -0.72, "In": -0.66}}, "ground_state": {"method": "r²SCAN+rVV10", "program": "dft", "energy_above_hull_meV_per_atom": 0, "magnetic_order": "none"}, "notes_on_the_results": {"notes": ["The values leave out spin–orbit coupling, which takes the crystal's gap from 0.56 to 0.37 eV, and can move both band edges."]}, "run_times": {"this_property": ["The learned potential PET-OMat, first guess at the structure, which DFT may not use (8 atoms): 10 s on 4 vCPUs (AMD EPYC).", "The learned potential PET-OMat, screening and relaxations of candidate slabs, 3 runs (at most 128 atoms): from 48 s (1 face) to 4.6 min (13 faces) on 16 vCPUs, summing to 6.3 min.", "r²SCAN+rVV10 relaxation in a fixed cell, 6 runs (cell with vacuum): from 4.1 min (24 atoms, 12 k-points, 4 steps) to 19 min (48 atoms, 8 k-points, 6 steps) on 16 vCPUs, summing to 54 min.", "r²SCAN+rVV10 single point, 14 runs: from 30 s (24 atoms, 16 k-points, cell with vacuum) to 4.0 min (40 atoms, 16 k-points, cell with vacuum) on 16 vCPUs, summing to 22 min.", "r²SCAN+rVV10 single point, 3 runs (8 atoms): from 19 s (128 k-points) to 36 s (120 k-points) on 4 vCPUs (AMD EPYC), summing to 86 s.", "r²SCAN+rVV10 single point with band energies, 3 runs (cell with vacuum): from 4.0 min (40 atoms, 16 k-points, bands at 20 k-points) to 16 min (48 atoms, 15 k-points, bands at 14 k-points) on 16 vCPUs, summing to 26 min.", "r²SCAN+rVV10 single point with band energies (8 atoms, 75 k-points, bands at 1 k-point): 19 s on 4 vCPUs (AMD EPYC).", "HSE06 single point, 5 runs: from 58 s (8 atoms, 75 k-points) to 21 min (24 atoms, 9 k-points, cell with vacuum) on 16 vCPUs, summing to 56 min.", "Together these used 44 vCPU-hours.", "These runs were for 4 cuts of its faces together."]}}